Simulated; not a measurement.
{"formula": "NaAlW2O8", "space_group": "C2/c", "property": "Bader charges", "method": {"name": "r²SCAN, with Bader's analysis of the density", "program": "our DFT code", "known_error": "In our tests on over 100 crystals, our DFT code's and VASP's mean charges of an element differed by 0.01 e in the median, and by about 0.3 e at most, in perchlorates, where our DFT code's match a calculation with all the electrons."}, "notes": ["Sites are numbered by element in the order of the structure's list, and are given only where an element's atoms differ by 0.05 e or more.", "A Bader charge is not an oxidation state: in a salt it's usually smaller, and in an alloy it also counts how the atoms share the space.", "Our own script averages the atoms' charges, and gives any maximum of the density on a bond between two like atoms of a non-metal or metalloid to those atoms.", "The values leave out spin–orbit coupling.", "The remaining notes are on the crystal's structure and ground state.", "In a wide-gap oxide of Ti, V, Nb, Ta, Mo or W, the gap in r²SCAN is typically 0 to 15% below the measured edge of absorption, by our tests."], "caution": "The crystal's structure or ground state is in some doubt; see the notes after the results.", "values": {"mean_charges_e": {"Na": 0.91, "Al": 2.62, "W": 3.0, "O": -1.19}, "charges_of_unlike_sites_e": {"O1": -1.26, "O2": -1.2, "O3": -1.25, "O4": -1.05}, "mean_basin_volumes_Å3": {"Na": 8.8, "Al": 3.2, "W": 11.3, "O": 16.5}}, "structure": {"cell": {"a": 9.676, "b": 5.272, "c": 13.154, "beta": 90.87}, "sites": [["Na", "4e", 0, 0.0805, 0.25], ["Al", "4a", 0, 0, 0], ["W", "8f", 0.1735, 0.4658, 0.6218], ["O", "8f", 0.0724, 0.1789, 0.6136], ["O", "8f", 0.0918, 0.2975, 0.0468], ["O", "8f", 0.1531, 0.0819, 0.4209], ["O", "8f", 0.173, 0.4188, 0.2458]], "relaxed_in": "r²SCAN", "starting_structure": "a calculated one from the Materials Cloud three-dimensional crystals database, as copied in the data set Massive Atomic Diversity"}, "ground_state": {"method": "r²SCAN", "program": "our DFT code", "energy_above_hull_meV_per_atom": 20, "magnetic_order": "none"}, "notes_on_the_results": {"notes": ["The remaining notes are on the crystal's structure and ground state.", "The crystal lies 20 meV per atom above another structure of this formula, one built by analogy with a form of NaGaW₂O₈, in space group P2/c."]}, "run_times": {"this_property": ["Our DFT code, r²SCAN single point with Bader charges (24 atoms, 120 k-points): 13 s on 16 vCPUs (AMD EPYC)."]}}